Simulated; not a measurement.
{"reaction": "ReCp(vtms)(CO)2 → ReCp(CO)2 + SiMe3(vinyl)", "what": "Loss of vtms from dicarbonyl(cyclopentadienyl)(vinyltrimethylsilane)rhenium as a neutral molecule, in the gas", "ligands": {"Cp": "cyclopentadienyl", "vtms": "vinyltrimethylsilane", "CO": "carbonyl"}, "about": "Each species is calculated as one uncharged molecule in vacuum, in its lowest form found, whatever its form in a real solid, liquid or vapour. Molecules are chosen to fill series, and some have never been made.", "series": ["Loss of L from ReCp(CO)2L as a neutral molecule, in the gas"], "method": {"program": "The DFT code, in Gaussian basis sets, with all electrons and scalar relativity (X2C).", "structures": "Shapes, conformers and spins were searched with the learned potential OrbMol-v2. The lowest few of each spin were then relaxed in PBE0-D3(BJ), which also gave the harmonic vibrations. That used x2c-TZVPPall on C and H, and the energies' basis on other atoms.", "energies": "Single points on those structures, each with a search for lower electronic states, in x2c-TZVPPall (quadruple zeta from K on) with added diffuse functions, and with no counterpoise correction. Open shells are unrestricted, and so is a singlet where that lowers it. Each species has the spin that is lowest in ωB97M-V, which is the main method. ωB97M(2) is a double hybrid. Its second-order term can fail badly for a partly filled d shell, above all in the first row.", "CCSD(T)": "On restricted Hartree–Fock orbitals, in x2c-TZVPPall, plus MP2's change on going to x2c-QZVPPall with added diffuse functions. Hf to Hg instead have cc-pwCVTZ-PP and cc-pwCVQZ-PP, with core potentials. The valence is correlated, with any shells just under it, and the rest is frozen. It isn't extrapolated to a complete basis.", "thermal_terms": "An ideal gas at 1 bar, of rigid rotors with PBE0-D3(BJ)'s unscaled harmonic vibrations. The entropy of modes under about 100 cm⁻¹ is damped by Grimme's formula. Only one conformer counts, so entropies and free energies of floppy molecules are rough. All the methods share these terms, and the spin–orbit shift.", "charges_and_bond_orders": "Intrinsic charges and spin populations come from the DFT code's own form of intrinsic atomic orbitals, and bond orders are Wiberg–Mayer indices in similar orbitals.", "spin_orbit_coupling": "Its shift is that of self-consistent two-component PBE0, in a triple-zeta basis with spin–orbit core potentials on heavy atoms. A light degenerate radical has its first-order lowering instead, and a free F, Cl or Br atom has its hydride's shift plus that lowering (an atom's from the DFT code's built-in PBE atom)."}, "check_against_measurements": "This reaction counts as unchecked, as the check had too few cases like it. On 25 measured binding enthalpies of neutral ligands (mostly CO on transition metals, and amines and ethers on group 13), ωB97M-V is off by a mean of 13 kJ/mol (12%), and misses the marks that were set beforehand.", "check_of_the_search": "Of 139 random reactions that were searched again, with 2.5 times the effort and other random starts, 0 of 263 species and 2 of 32 saddles came out over 4 kJ/mol lower. The largest fall in a barrier was 41 kJ/mol (13%). The reaction enthalpies moved by a mean of 0.1 kJ/mol (0.04%). That leaves out 1 whose repeat hadn't ended.", "products_less_reactants": {"enthalpy_at_298_K_kJ_per_mol": {"ωB97M-V": 224.6, "PBE0-D3(BJ)": 231.3, "r²SCAN-D4": 223.7, "ωB97M(2)": 239.4, "CCSD(T)": 226.0}, "agreement": "The 5 values agree on its sign. They span 16 kJ/mol, or 7% of ωB97M-V's.", "its_parts_kJ_per_mol": {"ωB97M-V electronic energy": 237.2, "spin–orbit shift": -4.5, "PBE0-D3(BJ) zero-point energy": -9.4, "heating to 298 K": 1.2}, "PBE0-D3(BJ)_entropy_at_298_K_J_per_mol_K": 199, "ωB97M-V_Gibbs_energy_at_1_bar_kJ_per_mol": {"298 K": 165, "500 K": 123, "700 K": 82}, "D3(BJ)_dispersion's_part_of_PBE0's_value_kJ_per_mol": 33.6}, "the_broken_bond_in_PBE0-D3(BJ)": {"ligand": "vtms", "binds": "by 2 of its 2 possible donor atoms", "distances_Å": {"Re–C": [2.206, 2.25]}, "sum_of_those_bonds'_orders": 1.04, "ligand's_intrinsic_charge_e": -0.19, "ligand's_Bader_charge_e": -0.24, "electronic_energy_to_part_the_unrelaxed_fragments_kJ_per_mol": 323, "their_relaxation_afterwards_kJ_per_mol": {"the rest": -16, "the ligand": -63}}, "ceilings_on_the_rate": {"method": "A rough ceiling, as no path was searched: the equilibrium constant, times the rate at which the two products would rejoin if every collision of hard spheres 5 Å across did so, and at most kT/h. A barrier to rejoining, a change of spin or the need to line up makes the real rate lower, perhaps by powers of ten. It's the forward rate alone, in the high-pressure limit, so a small molecule at a reactor's pressure can be far slower, and a surface far faster. The rates aren't checked against measurements, and an error of 10 kJ/mol changes one 8-fold at 300 °C. The methods share their entropies, whose error can be tenfold too, and isn't in the spread.", "200 °C": {"log10_of_the_rate_per_s": {"ωB97M-V": -4.6, "PBE0-D3(BJ)": -5.3, "r²SCAN-D4": -4.5, "ωB97M(2)": -6.2, "CCSD(T)": -4.7}, "spread_across_methods_in_powers_of_ten": 1.7, "in_ωB97M-V": {"set_by": "the products' parting", "ΔH_kJ_per_mol": 223, "log10_of_the_prefactor_of_exp(−ΔH/RT)_per_s": 20.0}}, "300 °C": {"log10_of_the_rate_per_s": {"ωB97M-V": -0.2, "PBE0-D3(BJ)": -0.8, "r²SCAN-D4": -0.1, "ωB97M(2)": -1.6, "CCSD(T)": -0.4}, "spread_across_methods_in_powers_of_ten": 1.4, "in_ωB97M-V": {"set_by": "the products' parting", "ΔH_kJ_per_mol": 222, "log10_of_the_prefactor_of_exp(−ΔH/RT)_per_s": 20.0}}, "400 °C": {"log10_of_the_rate_per_s": {"ωB97M-V": 2.8, "PBE0-D3(BJ)": 2.3, "r²SCAN-D4": 2.9, "ωB97M(2)": 1.7, "CCSD(T)": 2.7}, "spread_across_methods_in_powers_of_ten": 1.2, "in_ωB97M-V": {"set_by": "the products' parting", "ΔH_kJ_per_mol": 220, "log10_of_the_prefactor_of_exp(−ΔH/RT)_per_s": 19.9}}}, "species": [{"species": "ReCp(vtms)(CO)2", "name": "dicarbonyl(cyclopentadienyl)(vinyltrimethylsilane)rhenium", "formula": "C12H17O2ReSi", "spin": "singlet", "spins_tried": ["singlet", "triplet", "quintet"], "starts_relaxed": {"by the learned potential": 46, "by DFT, until clearly higher": 9}, "in_PBE0-D3(BJ)": {"bonds_to_the_centre": [{"ligand": "Cp", "count": 1, "binds": "by 5 of its 5 possible donor atoms", "distances_Å": {"Re–C": [2.265, 2.282, 2.287, 2.319, 2.338]}, "sum_of_those_bonds'_orders": 1.29, "ligand's_intrinsic_charge_e": -0.25}, {"ligand": "vtms", "count": 1, "binds": "by 2 of its 2 possible donor atoms", "distances_Å": {"Re–C": [2.206, 2.25]}, "sum_of_those_bonds'_orders": 1.04, "ligand's_intrinsic_charge_e": -0.19}, {"ligand": "CO", "count": 1, "distances_Å": {"Re–C": 1.884}, "bond_order": 1.22, "relaxed_force_constant_N_per_m": 423, "ligand's_intrinsic_charge_e": -0.12}, {"ligand": "CO", "count": 1, "distances_Å": {"Re–C": 1.898}, "bond_order": 1.15, "relaxed_force_constant_N_per_m": 402, "ligand's_intrinsic_charge_e": -0.11}], "angles_degrees": {"C–Re–C": [86], "C–Re–Cp": [124, 125], "C–Re–vtms": [92], "Cp–Re–vtms": [127]}, "centre's_charge_e": {"intrinsic": 0.67, "Bader": 1.22}, "dipole_moment_D": 3.97, "highest_filled_level_eV": -6.16, "orbital_gap_eV": 5.61, "zero_point_energy_kJ_per_mol": 679.0, "entropy_at_298_K_J_per_mol_K": 593, "strongest_harmonic_infrared_bands_[cm⁻¹,km/mol]": [[850, 114], [863, 112], [869, 89], [2017, 1077], [2077, 984]], "atoms_Å": "Re 0.000 0.000 0.000; C 0.032 0.385 2.232; C -1.195 0.906 1.720; C -1.960 -0.179 1.227; C -1.227 -1.376 1.437; C 0.004 -1.023 2.045; H 0.816 0.950 2.708; H -1.492 1.943 1.720; H -2.937 -0.107 0.777; H -1.551 -2.374 1.198; H 0.785 -1.712 2.328; C -1.208 0.212 -1.834; C -0.465 -0.991 -1.966; Si -1.207 -2.705 -1.998; C -2.982 -2.703 -1.382; C -0.147 -3.926 -1.050; C -1.238 -3.246 -3.796; H -0.966 1.070 -2.449; H -2.263 0.147 -1.585; H 0.393 -0.923 -2.634; H -3.098 -2.375 -0.349; H -3.597 -2.054 -2.009; H -3.395 -3.713 -1.455; H -0.526 -4.944 -1.167; H -0.097 -3.702 0.016; H 0.876 -3.905 -1.433; H -1.831 -2.557 -4.402; H -0.229 -3.274 -4.213; H -1.670 -4.244 -3.901; C 0.728 1.640 -0.575; O 1.160 2.667 -0.876; C 1.673 -0.746 -0.495; O 2.688 -1.217 -0.767"}}, {"species": "ReCp(CO)2", "name": "dicarbonyl(cyclopentadienyl)rhenium", "formula": "C7H5O2Re", "spin": "singlet", "spins_tried": ["singlet", "triplet", "quintet"], "electronic_energies_of_other_low_spins_over_this_one_kJ_per_mol": {"triplet": {"ωB97M-V": 24.9, "PBE0-D3(BJ)": 25.3, "r²SCAN-D4": 21.1, "ωB97M(2)": 41.5}}, "starts_relaxed": {"by the learned potential": 58, "by DFT, until clearly higher": 3}, "in_PBE0-D3(BJ)": {"bonds_to_the_centre": [{"ligand": "Cp", "count": 1, "binds": "by 5 of its 5 possible donor atoms", "distances_Å": {"Re–C": [2.175, 2.175, 2.283, 2.284, 2.301]}, "sum_of_those_bonds'_orders": 1.75, "ligand's_intrinsic_charge_e": -0.24}, {"ligand": "CO", "count": 2, "distances_Å": {"Re–C": 1.898}, "bond_order": 1.25, "relaxed_force_constant_N_per_m": 385, "ligand's_intrinsic_charge_e": -0.16}], "angles_degrees": {"C–Re–C": [91], "C–Re–Cp": [124]}, "centre's_charge_e": {"intrinsic": 0.55, "Bader": 1.07}, "dipole_moment_D": 4.25, "highest_filled_level_eV": -6.11, "orbital_gap_eV": 3.31, "zero_point_energy_kJ_per_mol": 267.4, "entropy_at_298_K_J_per_mol_K": 398, "strongest_harmonic_infrared_bands_[cm⁻¹,km/mol]": [[532, 24], [623, 38], [818, 29], [2007, 1352], [2065, 1058]], "atoms_Å": "Re 0.000 0.000 0.000; C 1.461 1.336 -0.900; C 1.381 1.757 0.468; C 1.803 0.665 1.265; C 2.205 -0.408 0.432; C 1.969 -0.001 -0.923; H 1.239 1.939 -1.766; H 1.062 2.723 0.824; H 1.810 0.649 2.345; H 2.612 -1.351 0.756; H 2.194 -0.573 -1.808; C -1.444 0.913 -0.826; O -2.233 1.532 -1.396; C -0.480 -1.622 -0.862; O -0.664 -2.595 -1.454"}}, {"species": "SiMe3(vinyl)", "name": "vinyltrimethylsilane", "formula": "C5H12Si", "smiles": "C=C[Si](C)(C)C", "spin": "singlet"}], "run_times": ["search over shapes, conformers and spins, with the learned potential OrbMol-v2, 3 runs (15 to 33 atoms): 61 to 454 s each on 4 vCPUs (AMD EPYC).", "PBE0-D3(BJ) relaxations and vibrations, in the DFT code (33 atoms): 2,253 s on 16 vCPUs (AMD EPYC).", "single points in four functionals, with PBE0's charges and bond orders, in the DFT code (33 atoms): 490 s on 16 vCPUs (AMD EPYC).", "PBE0-D3(BJ) relaxations and vibrations, in the DFT code, 2 runs (15 to 18 atoms): 46 to 1,970 s each on 8 vCPUs (AMD EPYC).", "single points in four functionals, with PBE0's charges and bond orders, in the DFT code, 3 runs (15 to 18 atoms): 44 to 714 s each on 8 vCPUs (AMD EPYC).", "PBE0 single points without and with spin–orbit coupling, in the DFT code (33 atoms): 94 s on 16 vCPUs (Intel Xeon).", "CCSD(T) in a triple-zeta basis, and MP2 in a quadruple-zeta one, in the DFT code (33 atoms): 111 s on one H200.", "PBE0 single points without and with spin–orbit coupling, in the DFT code (15 atoms): 28 s on 8 vCPUs (AMD EPYC).", "CCSD(T) in a triple-zeta basis, and MP2 in a quadruple-zeta one, in the DFT code (15 atoms): 425 s on 32 vCPUs (AMD EPYC).", "PBE0 single points without and with spin–orbit coupling, in the DFT code (18 atoms): 8 s on 4 vCPUs (AMD EPYC).", "CCSD(T) in a triple-zeta basis, and MP2 in a quadruple-zeta one, in the DFT code (18 atoms): 98 s on 16 vCPUs (AMD EPYC).", "PBE0-D3(BJ) single points of the two unrelaxed fragments, in the DFT code (15 atoms): 46 s on 16 vCPUs (AMD EPYC)."]}